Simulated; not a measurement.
{"formula": "C4H5LiO2", "space_group": "C2/c", "property": "electronic permittivity and Born charges", "method": {"name": "HSE06 perturbation theory, with the ions held, on the structure from r²SCAN+rVV10", "program": "dft", "known_error": "In our tests of HSE06 on 19 crystals without moments, the electronic permittivity was typically 2% from the measured one, and at worst 35% too low, but no tested crystal was molecular or hydrogen-bonded."}, "notes": ["The indices and the reflectance, at normal incidence, hold well below the gap and above the vibrations, and the polarisability is by Clausius and Mossotti's relation. A single permittivity is a mean over directions, and the single index and the reflectance follow from the mean electronic permittivity. The principal indices are listed lowest first, and the birefringence is their spread.", "Tensors have x along a and y in the plane of a and b, and a Born tensor is that of the atom at its site's listed position, with a row for each direction of the field. An element's sites are numbered in the structure's order.", "The structure's stability wasn't tested in HSE06.", "The remaining notes are on the crystal's structure and ground state.", "The gap in r²SCAN+rVV10 is typically 20 to 30% too narrow, by our tests."], "values": {"electronic_permittivity": 2.48, "refractive_index": 1.58, "principal_refractive_indices": [1.448, 1.548, 1.72], "birefringence": 0.271, "reflectance_below_the_gap": 0.05, "electronic_polarisability_Å3_per_formula_unit": 8.63, "electronic_permittivity_tensor": [[2.28, 0, 0.36], [0, 2.4, 0], [0.36, 0, 2.77]], "born_charges_e": [{"site": "Li", "mean": 1.13, "tensor": [[1.06, -0.01, 0], [-0.14, 1.18, -0.06], [0.06, 0.2, 1.14]]}, {"site": "H1", "mean": 0.02, "tensor": [[-0.03, 0.04, -0.04], [0.05, 0.06, -0.03], [-0.08, -0.11, 0.04]]}, {"site": "H2", "mean": 0.0, "tensor": [[0.09, -0.05, -0.01], [-0.01, -0.15, 0.08], [-0.03, -0.05, 0.07]]}, {"site": "H3", "mean": 0.03, "tensor": [[0.09, -0.07, 0], [-0.02, 0.13, 0.02], [0.05, -0.04, -0.13]]}, {"site": "H4", "mean": 0.06, "tensor": [[0.16, 0.01, -0.06], [0.03, -0.06, 0.02], [-0.06, 0.01, 0.1]]}, {"site": "H5", "mean": 0.1, "tensor": [[0.18, -0.07, -0.08], [-0.08, 0.04, -0.05], [-0.06, -0.05, 0.09]]}, {"site": "C1", "mean": -0.08, "tensor": [[-0.05, 0, -0.17], [-0.01, 0.05, -0.04], [-0.15, 0.05, -0.24]]}, {"site": "C2", "mean": 0.23, "tensor": [[-0.03, 0.04, 0.42], [0.07, 0.08, -0.02], [0.34, -0.09, 0.65]]}, {"site": "C3", "mean": -0.48, "tensor": [[-0.47, -0.03, -0.37], [-0.06, 0.01, -0.12], [-0.34, -0.03, -0.98]]}, {"site": "C4", "mean": 1.88, "tensor": [[0.97, 0.47, 0.8], [0.27, 2.27, -0.48], [0.84, -0.07, 2.41]]}, {"site": "O1", "mean": -1.42, "tensor": [[-0.98, 0.42, -0.11], [0.43, -2.19, 0.12], [-0.1, 0.07, -1.1]]}, {"site": "O2", "mean": -1.47, "tensor": [[-0.97, 0.11, -0.39], [0.21, -1.42, 0.7], [-0.46, 0.45, -2.04]]}]}, "structure": {"cell": {"a": 21.005, "b": 5.039, "c": 8.522, "beta": 104.27}, "sites": [["Li", "8f", 0.2459, 0.1477, 0.1474], ["H", "8f", 0.0055, 0.2856, 0.1081], ["H", "8f", 0.0564, 0.0002, 0.1263], ["H", "8f", 0.0678, 0.2726, 0.0041], ["H", "8f", 0.1079, 0.4445, 0.7551], ["H", "8f", 0.1359, -0.0057, 0.3925], ["C", "8f", 0.0557, 0.2162, 0.1173], ["C", "8f", 0.1025, 0.3406, 0.2569], ["C", "8f", 0.1386, 0.2088, 0.3841], ["C", "8f", 0.1839, 0.3442, 0.5214], ["O", "8f", 0.1966, 0.4125, 0.0088], ["O", "8f", 0.2082, 0.2066, 0.6466]], "relaxed_in": "r²SCAN+rVV10", "starting_structure": "a measured one from the Crystallography Open Database"}, "ground_state": {"method": "r²SCAN+rVV10", "program": "dft", "energy_above_hull_meV_per_atom": 129, "magnetic_order": "none"}, "notes_on_the_results": {"notes": ["Light that passes straight through the layers has indices of 1.548 and 1.580, which differ by 0.032.", "The remaining notes are on the crystal's structure and ground state.", "Its volume ends 8% smaller than in the measured structure from which it began. The calculation leaves out thermal and zero-point expansion."]}, "run_times": {"this_property": ["HSE06 single point (48 atoms, 9 k-points): 18 s on 16 vCPUs (Intel Xeon).", "HSE06 DFPT permittivity and Born charges with their ground state (48 atoms, 9 k-points, further k-points of its own for the field's response): 75 s on 16 vCPUs (Intel Xeon).", "Together these used 25 vCPU-minutes."]}}